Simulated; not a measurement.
{"formula": "Ba2MgS3", "space_group": "Pnma", "property": "spin–orbit splittings at the band edges", "method": {"name": "r²SCAN with spin–orbit coupling", "program": "dft", "known_error": "In our tests on 11 semiconductors with no atom heavier than tellurium, r²SCAN's split-off energies were typically 5% under the measured ones (in Carrier and Wei, arXiv:cond-mat/0403409), while its gaps are usually too narrow, and its spin splittings have had only one test against measurement (Sakano et al., arXiv:1205.3005)."}, "notes": ["The bands, and so the gap, were made self-consistent with spin–orbit coupling, with no atom moved.", "The crystal has an inversion, which with time reversal keeps every level twofold, so no band's spins are split.", "The remaining notes are on the crystal's structure and ground state.", "The gap in r²SCAN+rVV10 is typically 20 to 30% too narrow, by our tests."], "values": {"r²SCAN_gap_without_the_coupling_eV": 2.69, "r²SCAN_gap_with_the_coupling_eV": 2.67, "valence_top_at": "Γ", "conduction_bottom_at": "Γ", "valence_spin_splitting_meV": 0, "valence_spin_splitting_coefficient_α_eV_Å": 0, "conduction_spin_splitting_meV": 0, "conduction_spin_splitting_coefficient_α_eV_Å": 0}, "structure": {"cell": {"a": 8.872, "b": 4.317, "c": 17.153}, "sites": [["Ba", "4c", 0.0823, 0.25, 0.2136], ["Ba", "4c", 0.2335, 0.25, 0.9547], ["Mg", "4c", 0.1233, 0.25, 0.6306], ["S", "4c", 0.0043, 0.25, 0.4011], ["S", "4c", 0.1785, 0.25, 0.7705], ["S", "4c", 0.3722, 0.25, 0.5722]], "relaxed_in": "r²SCAN+rVV10", "starting_structure": "a calculated one from the Open Quantum Materials Database"}, "ground_state": {"method": "r²SCAN+rVV10", "program": "dft", "energy_above_hull_meV_per_atom": 0, "magnetic_order": "none"}, "notes_on_the_results": {"notes": ["Without the coupling, neither edge is a threefold level that lies clear of the other bands, so no split-off energy is given.", "The remaining notes are on the crystal's structure and ground state.", "An estimate puts this formula's other structure higher. It rests on a stored DFT result in the DFT code's r²SCAN, shifted by a fit to the scale of the DFT code's r²SCAN+rVV10. Only the shift depends on a structure that a learned potential relaxed."]}, "run_times": {"this_property": ["r²SCAN single point (24 atoms, 16 k-points): 19 s on 4 vCPUs (AMD EPYC).", "r²SCAN single point (24 atoms, 72 k-points): 16 s on 16 vCPUs (AMD EPYC).", "r²SCAN single point with band energies (24 atoms, 16 k-points, bands at 32 k-points): 17 s on 16 vCPUs (AMD EPYC).", "r²SCAN single point with band energies (24 atoms, 16 k-points, bands at 4 k-points): 22 s on 4 vCPUs (AMD EPYC).", "r²SCAN+SOC single point with band energies (24 atoms, 16 k-points, with a search for the band edges over many further k-points): 32 s on 16 vCPUs (AMD EPYC).", "Together these used 20 vCPU-minutes."]}}